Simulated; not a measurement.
{"formula": "Cu2BeGeSe4", "space_group": "I-42m", "property": "electric field gradients and quadrupole couplings", "method": {"name": "r²SCAN", "program": "our DFT code", "known_error": "In our tests on 74 crystals, 83 quadrupole couplings of various elements lay typically 10% from the measured ones, and within 25% four times in five, though small ones can be far off."}, "notes": ["The gradients are for atoms at rest. Vzz is the tensor's principal value of largest size. A coupling is the size of eQVzz/h, for the isotope's tabulated quadrupole moment Q (Stone, IAEA, INDC(NDS)-0833, 2021).", "The remaining notes are on the crystal's structure and ground state.", "r²SCAN puts Cu's and Ag's filled d levels too high, so such a compound's gap is typically 0.6 to 1.1 eV too narrow, and can close."], "caution": "Some of these results are doubtful; see the notes after them.", "values": {"sites": {"Cu": {"Vzz_1e21_V_per_m2": -2.12, "asymmetry": 0.0, "Vzz_axis": "along c", "isotope": "63Cu", "quadrupole_coupling_size_MHz": 11.3, "highest_NQR_line_MHz": 5.63}, "Be": {"Vzz_1e21_V_per_m2": 0.05, "asymmetry": 0.0, "isotope": "9Be", "quadrupole_coupling_size_MHz": 0.068, "highest_NQR_line_MHz": 0.034}, "Ge": {"Vzz_1e21_V_per_m2": 2.17, "asymmetry": 0.0, "isotope": "73Ge", "quadrupole_coupling_size_MHz": 10.3, "highest_NQR_line_MHz": 1.71}, "Se": {"Vzz_1e21_V_per_m2": 30.9, "asymmetry": 0.4}}}, "structure": {"cell": {"a": 5.382, "c": 11.213}, "sites": [["Cu", "4d", 0, 0.5, 0.25], ["Be", "2a", 0, 0, 0], ["Ge", "2b", 0, 0, 0.5], ["Se", "8i", 0.238, 0.238, 0.1225]], "relaxed_in": "r²SCAN", "starting_structure": "a calculated one, made by putting other elements into a structure from the Materials Project or the Crystallography Open Database and relaxing it with the learned potential PET-OMat"}, "ground_state": {"method": "r²SCAN", "program": "our DFT code", "energy_above_hull_meV_per_atom": 36, "magnetic_order": "none"}, "repeats": [{"of": "a calculation of field gradients", "report": ["Electric field gradients at Cu, by VASP in r²SCAN, for the crystal at rest. Vzz is the tensor's principal value of largest size, in 10²¹ V/m², and η its asymmetry. C_Q is the size of eQVzz/h, for ⁶³Cu, which has spin 3/2 and Q = −220 mb. Every atom is held where it was in our DFT code's calculation of the field gradients.", "Cu: Vzz = −2.07 along c and η = 0, so ⁶³Cu has C_Q = 11.0 MHz and its NQR line at 5.50 MHz.", "Vzz at other sites: Be +0.06, Ge +1.94, Se +30.1.", "In our tests in r²SCAN, gradients of over 10²¹ V/m² differed between the two codes by 2.5% in the median, and by 14% or more at one site in ten.", "The number of sites follows from the structure, which the repeat holds, so it isn't checked."]}], "notes_on_the_results": {"notes": ["By Löwdin's projections, Cu's d orbitals hold 9.81 electrons, and dxy + dx²−y² − (dxz + dyz)/2 − dz² is −0.01, with z along the axis of Vzz. These counts move charge from anions to cations, so they compare only between sites with like neighbours, and to about 0.03 electron. A positive imbalance makes Vzz more positive, but uneven p orbitals, which aren't counted, often outweigh it.", "At Be, Ge and Se, a coarser mesh of k-points may change the gradient by up to a quarter, or by 0.04 × 10²¹ V/m² where it is small."]}, "run_times": {"this_property": ["Our DFT code, r²SCAN single point with electric field gradients (8 atoms, 15×15×15 k-mesh): 20 s on 16 vCPUs (AMD EPYC).", "Our DFT code, r²SCAN single point with electric field gradients (8 atoms, 1,152 k-points): 18 s on 4 vCPUs (AMD EPYC).", "Our DFT code, r²SCAN single point (8 atoms, 600 k-points): 27 s on 4 vCPUs (AMD EPYC).", "Together these used 8.3 vCPU-minutes."]}}